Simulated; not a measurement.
{"formula": "NbSiTe", "space_group": "P4/nmm", "property": "orbital make-up of the electronic states", "method": {"name": "r²SCAN+rVV10, with Löwdin's projections of the states", "program": "our DFT code", "known_error": "In our tests on 61 crystals, our DFT code and VASP agreed within 0.05 eV on a centre and 1 point on a share nine times in ten, but another choice of orbitals often changes a share by 10 to 60% of itself, and typically moves a centre by 0.1 eV, or by 0.3 for an early metal's d and 0.7 for a metal's p."}, "notes": ["Our DFT code projects the states on free atoms' orbitals, made orthogonal by Löwdin's method, and our own script averages over energy, so counts and shares are approximate.", "A shell's centre is the mean energy of the middle 80% of its filled states, over all its element's atoms, and its marks are the means around their 10% and 90% points. Its count includes its share of the bonds, so a formally empty shell has one too.", "Energies are from the Fermi level, and states are counted down to −17 eV. A shell may have gaps between its marks, so its centre is a mean and needn't be a level. Weight in a distant band can pull a mark far out, and the centre too.", "Densities of states are of both spins, and are converged to about 5%, except beside narrow peaks and in dips. Those at the Fermi level are averaged over about 0.1 eV, so beside a steep edge they take in its tail.", "The rest of the states lies in shells that aren't named, such as most elements' outer s, or in no orbital, as between the atoms. Most metals' empty p shells aren't projected on, so their neighbours' counts and shares take in part of that weight.", "These states are calculated without spin–orbit coupling, which would split Te 5p."], "structure": {"origin_choice": 2, "cell": {"a": 3.534, "c": 10.098}, "sites": [["Nb", "2c", 0.25, 0.25, 0.1948], ["Si", "2a", 0.75, 0.25, 0], ["Te", "2c", 0.25, 0.25, 0.6635]], "relaxed_in": "r²SCAN+rVV10", "starting_structure": "a calculated one from the Alexandria database"}, "values": {"filled_shells": {"Nb 4d": {"electrons_per_atom": 4.4, "centre_eV": -2.85, "lower_mark_eV": null, "upper_mark_eV": -0.6}, "Si 3p": {"electrons_per_atom": 2.7, "centre_eV": null, "lower_mark_eV": null, "upper_mark_eV": -1.8}, "Te 5s": {"electrons_per_atom": 1.8, "centre_eV": -11.83, "lower_mark_eV": -12.8, "upper_mark_eV": -7.5}, "Te 5p": {"electrons_per_atom": 4.2, "centre_eV": -3.49, "lower_mark_eV": -5.6, "upper_mark_eV": -1.5}}, "states_at_the_fermi_level_per_eV_per_atom": 0.43, "mean_states_per_eV_per_atom_in_ranges_from_the_fermi_level": {"−1.5 to 0 eV": 0.35, "−0.3 to 0 eV": 0.39, "0 to 0.3 eV": 0.47, "0 to 1.5 eV": 0.38}, "shares_at_the_fermi_level_percent": {"Nb 4d": 77, "Te 5p": 11, "Si 3p": 5, "Te 5s": 1, "the rest": 6}, "states_at_the_fermi_level_per_eV_per_atom_of_its_element": {"Nb 4d": 0.99, "Si 3p": 0.064, "Te 5s": 0.012, "Te 5p": 0.15}}, "ground_state": {"method": "r²SCAN+rVV10", "program": "our DFT code", "energy_above_hull_meV_per_atom": 28, "magnetic_order": "none"}, "notes_on_the_results": {"notes": ["Part of Si 3p lies far down, among the s bands, which pull its lower mark down to −9.3 eV, and can pull its centre too, which comes out at −4.27 eV, so neither is given as a value.", "Part of Nb 4d lies far down, among the s bands, which pull its lower mark down to −7.2 eV, so that isn't given as a value.", "Within 1.5 eV of the Fermi level the density of states, per eV and atom and averaged over about 0.1 eV, is highest (0.71) at the upper end of that range. Within 1.5 eV of the Fermi level it is lowest (0.20) at +1.15 eV."]}, "run_times": {"this_property": ["Our DFT code, r²SCAN+rVV10 single point with density of states (6 atoms, 400 k-points, 2,527-point k-mesh for the density of states): 10 s on 16 vCPUs (AMD EPYC)."]}}